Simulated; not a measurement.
{"material": "amorphous Sr₀.₆Ti₀.₄O₁.₄ on GaN", "family": "amorphous insulators on GaN and silicon carbide", "design": {"channel": "GaN", "host": "Sr", "guest": "Ti", "share": 0.4, "nitrogen": 0}, "what": "one periodic stack of amorphous Sr₀.₆Ti₀.₄O₁.₄ and GaN(0001), with two interfaces", "formula": "Ga120Sr27Ti18H18N120O72", "method": "Quenched from the melt with the learned potential PET-MAD, and partly relaxed in r²SCAN with the channel's inner planes held. The barriers use this stack's line-up, HSE06 edges for the channel, and dielectric-dependent PBE0 edges for the vibrating glass. The channel is two mirrored halves, whose backs are capped with hydrogen and face each other across a gap.", "check_against_measurements": {"summary": "Barriers for holes were compared with 18 photoemission values from three groups, mostly of simple oxides on GaN. A change of insulator within one group's values was 0.63 eV off, against 1.03 eV for predicting no change, but among the metal oxides alone it was hardly better than predicting no change. Barriers for electrons failed the same check (1.6 eV off, no better than no change), and oxynitrides, the interface's own dipole and the other properties are unchecked.", "properties": {"barrier for holes": {"bar": "missed, with an error in a change of 0.63 eV, where 0.5 was allowed and predicting no change gives 1.03", "least_change_taken_as_resolved": "0.65 eV"}}, "failed": {"barrier for electrons": "an error in a change of 1.63 eV, against a bar of 0.50 and 1.60 for predicting no change"}}, "known_limit": "Against 12 measured cases on GaN and SiC, ten of this method's conduction edges were within about 0.8 eV, as often high as low. MgO's was about 3 eV too low, and that of an oxide of Al and Ti 1.5 eV too high. So a change in the barrier for electrons between insulators was no better than predicting none.", "caveats": ["By our own rule, a cell is partly crystallised if its cations' strongest Bragg peak is over half a perfect crystal's. Glassy ones have 0.15 to 0.4 of it, and some lie between.", "The hybrid's gaps of these glasses can miss those of real films by about 2 eV either way. Silica's is 9.9 eV against a measured 8.9 (Afanas'ev and Stesmans, 2000), and MgO's barriers on GaN are 2.3 eV for holes and 0.1 for electrons, against a measured 1.2 and 2.8 (Supardan and colleagues, 2019)."], "quench_ps": 13.8, "partly_crystallised": false, "strongest_bragg_peak_of_the_cations": 0.258, "barriers_ev": {"electrons": 2.018, "holes": 0.666}, "r2scan_gap_at_one_k_point_ev": 1.927, "largest_force_left_ev_angstrom": 0.078, "structure_from_learned_potential": {"lattice_angstrom": [[9.567, 5.524, 0.0], [-9.567, 5.524, 0.0], [0.0, 0.0, 49.732]], "sites_fractional": [["Ga", 0.0043, 0.5012, 0.5625], ["Ga", 0.1692, 0.8316, 0.5627], ["Ga", 0.0003, 0.001, 0.5627], ["Ga", 0.1684, 0.3377, 0.5646], ["Ga", 0.3352, 0.6654, 0.5632], ["Ga", 0.3325, 0.1664, 0.5643], ["Ga", 0.5021, 0.4963, 0.5623], ["Ga", 0.6682, 0.8346, 0.5645], ["Ga", 0.4929, 0.9987, 0.5666], ["Ga", 0.6711, 0.3352, 0.5641], ["Ga", 0.836, 0.669, 0.5647], ["Ga", 0.8354, 0.1711, 0.5653], ["N", 0.1709, 0.6657, 0.55], ["N", 0.3322, 0.0012, 0.5512], ["N", 0.1677, 0.1698, 0.5511], ["N", 0.3355, 0.4985, 0.5505], ["N", 0.5016, 0.8365, 0.5522], ["N", 0.502, 0.3298, 0.5514], ["N", 0.6699, 0.6685, 0.5514], ["N", 0.8321, 0.0019, 0.552], ["N", 0.6636, 0.1636, 0.5525], ["N", 0.8357, 0.5029, 0.5511], ["N", 0.0018, 0.8345, 0.5511], ["N", 0.0013, 0.3332, 0.5509], ["Ga", 0.1673, 0.6663, 0.5113], ["Ga", 0.3339, 0.0005, 0.512], ["Ga", 0.1672, 0.1676, 0.512], ["Ga", 0.333, 0.4994, 0.5116], ["Ga", 0.5003, 0.8344, 0.5125], ["Ga", 0.5003, 0.3323, 0.5119], ["Ga", 0.6677, 0.6674, 0.512], ["Ga", 0.8328, 0.0005, 0.5122], ["Ga", 0.6659, 0.1656, 0.5127], ["Ga", 0.8335, 0.5005, 0.5119], ["Ga", 0.0001, 0.8332, 0.5118], ["Ga", 0.0002, 0.3328, 0.5119], ["N", 0.0, 0.5, 0.4991], ["N", 0.1667, 0.8333, 0.4991], ["N", 0.0, 0.0, 0.4991], ["N", 0.1667, 0.3333, 0.4991], ["N", 0.3333, 0.6667, 0.4991], ["N", 0.3333, 0.1667, 0.4991], ["N", 0.5, 0.5, 0.4991], ["N", 0.6667, 0.8333, 0.4991], ["N", 0.5, 0.0, 0.4991], ["N", 0.6667, 0.3333, 0.4991], ["N", 0.8333, 0.6667, 0.4991], ["N", 0.8333, 0.1667, 0.4991], ["Ga", 0.0, 0.5, 0.4597], ["Ga", 0.1667, 0.8333, 0.4597], ["Ga", 0.0, 0.0, 0.4597], ["Ga", 0.1667, 0.3333, 0.4597], ["Ga", 0.3333, 0.6667, 0.4597], ["Ga", 0.3333, 0.1667, 0.4597], ["Ga", 0.5, 0.5, 0.4597], ["Ga", 0.6667, 0.8333, 0.4597], ["Ga", 0.5, 0.0, 0.4597], ["Ga", 0.6667, 0.3333, 0.4597], ["Ga", 0.8333, 0.6667, 0.4597], ["Ga", 0.8333, 0.1667, 0.4597], ["N", 0.1667, 0.6667, 0.4469], ["N", 0.3333, 1.0, 0.4469], ["N", 0.1667, 0.1667, 0.4469], ["N", 0.3333, 0.5, 0.4469], ["N", 0.5, 0.8333, 0.4469], ["N", 0.5, 0.3333, 0.4469], ["N", 0.6667, 0.6667, 0.4469], ["N", 0.8333, 1.0, 0.4469], ["N", 0.6667, 0.1667, 0.4469], ["N", 0.8333, 0.5, 0.4469], ["N", 0.0, 0.8333, 0.4469], ["N", 1.0, 0.3333, 0.4469], ["Ga", 0.1667, 0.6667, 0.4075], ["Ga", 0.3333, 1.0, 0.4075], ["Ga", 0.1667, 0.1667, 0.4075], ["Ga", 0.3333, 0.5, 0.4075], ["Ga", 0.5, 0.8333, 0.4075], ["Ga", 0.5, 0.3333, 0.4075], ["Ga", 0.6667, 0.6667, 0.4075], ["Ga", 0.8333, 1.0, 0.4075], ["Ga", 0.6667, 0.1667, 0.4075], ["Ga", 0.8333, 0.5, 0.4075], ["Ga", 0.0, 0.8333, 0.4075], ["Ga", 1.0, 0.3333, 0.4075], ["N", 0.0, 0.5, 0.3946], ["N", 0.1667, 0.8333, 0.3946], ["N", 0.0, 0.0, 0.3946], ["N", 0.1667, 0.3333, 0.3946], ["N", 0.3333, 0.6667, 0.3946], ["N", 0.3333, 0.1667, 0.3946], ["N", 0.5, 0.5, 0.3946], ["N", 0.6667, 0.8333, 0.3946], ["N", 0.5, 0.0, 0.3946], ["N", 0.6667, 0.3333, 0.3946], ["N", 0.8333, 0.6667, 0.3946], ["N", 0.8333, 0.1667, 0.3946], ["Ga", 0.0, 0.5, 0.3553], ["Ga", 0.1667, 0.8333, 0.3553], ["Ga", 0.0, 0.0, 0.3553], ["Ga", 0.1667, 0.3333, 0.3553], ["Ga", 0.3333, 0.6667, 0.3553], ["Ga", 0.3333, 0.1667, 0.3553], ["Ga", 0.5, 0.5, 0.3553], ["Ga", 0.6667, 0.8333, 0.3553], ["Ga", 0.5, 0.0, 0.3553], ["Ga", 0.6667, 0.3333, 0.3553], ["Ga", 0.8333, 0.6667, 0.3553], ["Ga", 0.8333, 0.1667, 0.3553], ["N", 0.1667, 0.6667, 0.3424], ["N", 0.3333, 1.0, 0.3424], ["N", 0.1667, 0.1667, 0.3424], ["N", 0.3333, 0.5, 0.3424], ["N", 0.5, 0.8333, 0.3424], ["N", 0.5, 0.3333, 0.3424], ["N", 0.6667, 0.6667, 0.3424], ["N", 0.8333, 1.0, 0.3424], ["N", 0.6667, 0.1667, 0.3424], ["N", 0.8333, 0.5, 0.3424], ["N", 0.0, 0.8333, 0.3424], ["N", 1.0, 0.3333, 0.3424], ["H", 0.3333, 1.0, 0.3219], ["H", 0.1667, 0.1667, 0.3219], ["H", 0.3333, 0.5, 0.3219], ["H", 0.5, 0.8333, 0.3219], ["H", 0.6667, 0.6667, 0.3219], ["H", 0.6667, 0.1667, 0.3219], ["H", 0.8333, 0.5, 0.3219], ["H", 0.0, 0.8333, 0.3219], ["H", 1.0, 0.3333, 0.3219], ["Ga", 0.0046, 0.5002, 0.9994], ["Ga", 0.1687, 0.8316, 0.0], ["Ga", 0.9999, 0.9951, 0.0011], ["Ga", 0.1659, 0.3296, 0.0007], ["Ga", 0.3304, 0.6648, 0.0027], ["Ga", 0.3331, 0.16, 0.998], ["Ga", 0.4974, 0.4938, 0.9997], ["Ga", 0.6683, 0.8344, 0.9987], ["Ga", 0.501, 0.9988, 0.0006], ["Ga", 0.6619, 0.3271, 0.997], ["Ga", 0.8342, 0.6633, 0.007], ["Ga", 0.833, 0.1667, 0.998], ["N", 0.1658, 0.6654, 0.0143], ["N", 0.3354, 0.9994, 0.0133], ["N", 0.1688, 0.1621, 0.0126], ["N", 0.3329, 0.4961, 0.0132], ["N", 0.5026, 0.8325, 0.0129], ["N", 0.4987, 0.3297, 0.0118], ["N", 0.6653, 0.6645, 0.012], ["N", 0.832, 0.9989, 0.012], ["N", 0.6701, 0.1679, 0.0123], ["N", 0.8297, 0.4932, 0.012], ["N", 0.9991, 0.8305, 0.014], ["N", 0.999, 0.3298, 0.0127], ["Ga", 0.1662, 0.6667, 0.0527], ["Ga", 0.3339, 0.0006, 0.0521], ["Ga", 0.1681, 0.1664, 0.052], ["Ga", 0.3329, 0.4989, 0.0525], ["Ga", 0.5008, 0.834, 0.0523], ["Ga", 0.4998, 0.3321, 0.0515], ["Ga", 0.6648, 0.6667, 0.0526], ["Ga", 0.8329, 0.0005, 0.0517], ["Ga", 0.6678, 0.1673, 0.0517], ["Ga", 0.8327, 0.4965, 0.0524], ["Ga", 0.0018, 0.8347, 0.0533], ["Ga", 0.9995, 0.3324, 0.0519], ["N", 0.0, 0.5, 0.0651], ["N", 0.1667, 0.8333, 0.0651], ["N", 0.0, 0.0, 0.0651], ["N", 0.1667, 0.3333, 0.0651], ["N", 0.3333, 0.6667, 0.0651], ["N", 0.3333, 0.1667, 0.0651], ["N", 0.5, 0.5, 0.0651], ["N", 0.6667, 0.8333, 0.0651], ["N", 0.5, 0.0, 0.0651], ["N", 0.6667, 0.3333, 0.0651], ["N", 0.8333, 0.6667, 0.0651], ["N", 0.8333, 0.1667, 0.0651], ["Ga", 0.0, 0.5, 0.1044], ["Ga", 0.1667, 0.8333, 0.1044], ["Ga", 0.0, 0.0, 0.1044], ["Ga", 0.1667, 0.3333, 0.1044], ["Ga", 0.3333, 0.6667, 0.1044], ["Ga", 0.3333, 0.1667, 0.1044], ["Ga", 0.5, 0.5, 0.1044], ["Ga", 0.6667, 0.8333, 0.1044], ["Ga", 0.5, 0.0, 0.1044], ["Ga", 0.6667, 0.3333, 0.1044], ["Ga", 0.8333, 0.6667, 0.1044], ["Ga", 0.8333, 0.1667, 0.1044], ["N", 0.1667, 0.6667, 0.1173], ["N", 0.3333, 1.0, 0.1173], ["N", 0.1667, 0.1667, 0.1173], ["N", 0.3333, 0.5, 0.1173], ["N", 0.5, 0.8333, 0.1173], ["N", 0.5, 0.3333, 0.1173], ["N", 0.6667, 0.6667, 0.1173], ["N", 0.8333, 1.0, 0.1173], ["N", 0.6667, 0.1667, 0.1173], ["N", 0.8333, 0.5, 0.1173], ["N", 0.0, 0.8333, 0.1173], ["N", 1.0, 0.3333, 0.1173], ["Ga", 0.1667, 0.6667, 0.1567], ["Ga", 0.3333, 1.0, 0.1567], ["Ga", 0.1667, 0.1667, 0.1567], ["Ga", 0.3333, 0.5, 0.1567], ["Ga", 0.5, 0.8333, 0.1567], ["Ga", 0.5, 0.3333, 0.1567], ["Ga", 0.6667, 0.6667, 0.1567], ["Ga", 0.8333, 1.0, 0.1567], ["Ga", 0.6667, 0.1667, 0.1567], ["Ga", 0.8333, 0.5, 0.1567], ["Ga", 0.0, 0.8333, 0.1567], ["Ga", 1.0, 0.3333, 0.1567], ["N", 0.0, 0.5, 0.1695], ["N", 0.1667, 0.8333, 0.1695], ["N", 0.0, 0.0, 0.1695], ["N", 0.1667, 0.3333, 0.1695], ["N", 0.3333, 0.6667, 0.1695], ["N", 0.3333, 0.1667, 0.1695], ["N", 0.5, 0.5, 0.1695], ["N", 0.6667, 0.8333, 0.1695], ["N", 0.5, 0.0, 0.1695], ["N", 0.6667, 0.3333, 0.1695], ["N", 0.8333, 0.6667, 0.1695], ["N", 0.8333, 0.1667, 0.1695], ["Ga", 0.0, 0.5, 0.2089], ["Ga", 0.1667, 0.8333, 0.2089], ["Ga", 0.0, 0.0, 0.2089], ["Ga", 0.1667, 0.3333, 0.2089], ["Ga", 0.3333, 0.6667, 0.2089], ["Ga", 0.3333, 0.1667, 0.2089], ["Ga", 0.5, 0.5, 0.2089], ["Ga", 0.6667, 0.8333, 0.2089], ["Ga", 0.5, 0.0, 0.2089], ["Ga", 0.6667, 0.3333, 0.2089], ["Ga", 0.8333, 0.6667, 0.2089], ["Ga", 0.8333, 0.1667, 0.2089], ["N", 0.1667, 0.6667, 0.2218], ["N", 0.3333, 1.0, 0.2218], ["N", 0.1667, 0.1667, 0.2218], ["N", 0.3333, 0.5, 0.2218], ["N", 0.5, 0.8333, 0.2218], ["N", 0.5, 0.3333, 0.2218], ["N", 0.6667, 0.6667, 0.2218], ["N", 0.8333, 1.0, 0.2218], ["N", 0.6667, 0.1667, 0.2218], ["N", 0.8333, 0.5, 0.2218], ["N", 0.0, 0.8333, 0.2218], ["N", 1.0, 0.3333, 0.2218], ["H", 0.3333, 1.0, 0.2423], ["H", 0.1667, 0.1667, 0.2423], ["H", 0.3333, 0.5, 0.2423], ["H", 0.5, 0.8333, 0.2423], ["H", 0.6667, 0.6667, 0.2423], ["H", 0.6667, 0.1667, 0.2423], ["H", 0.8333, 0.5, 0.2423], ["H", 0.0, 0.8333, 0.2423], ["H", 1.0, 0.3333, 0.2423], ["Ti", 0.8695, 0.1053, 0.7967], ["O", 0.4595, 0.9905, 0.6036], ["O", 0.3819, 0.1722, 0.904], ["Sr", 0.7071, 0.7457, 0.8436], ["O", 0.2372, 0.884, 0.8727], ["Sr", 0.3214, 0.3253, 0.9294], ["Ti", 0.649, 0.4716, 0.7025], ["O", 0.4672, 0.6558, 0.9154], ["Sr", 0.1783, 0.6857, 0.9354], ["O", 0.6689, 0.0695, 0.7145], ["O", 0.1561, 0.3, 0.9636], ["O", 0.5343, 0.1805, 0.8584], ["Sr", 0.5766, 0.0236, 0.8283], ["O", 0.7259, 0.4522, 0.8867], ["Sr", 0.9027, 0.8814, 0.6387], ["O", 0.1061, 0.5127, 0.8394], ["Sr", 0.0236, 0.6592, 0.6861], ["O", 0.3677, 0.0421, 0.7946], ["Sr", 0.8531, 0.3768, 0.9332], ["O", 0.0051, 0.0188, 0.5997], ["Sr", 0.751, 0.917, 0.7223], ["O", 0.1393, 0.7199, 0.7846], ["O", 0.1017, 0.5135, 0.8953], ["O", 0.8679, 0.6904, 0.6022], ["O", 0.1747, 0.7988, 0.5988], ["O", 0.1626, 0.8407, 0.965], ["O", 0.0187, 0.3111, 0.7421], ["Sr", 0.0026, 0.437, 0.7846], ["O", 0.3579, 0.6433, 0.5997], ["O", 0.4932, 0.5055, 0.9617], ["O", 0.4673, 0.5475, 0.8486], ["O", 0.9292, 0.5235, 0.6431], ["O", 0.3447, 0.7935, 0.6478], ["Ti", 0.4922, 0.1364, 0.9426], ["Sr", 0.5825, 0.1034, 0.7558], ["Sr", 0.9858, 0.0369, 0.8624], ["O", 0.259, 0.3021, 0.7307], ["O", 0.3155, 0.169, 0.6017], ["O", 0.9899, 0.9927, 0.9639], ["Sr", 0.4006, 0.3097, 0.862], ["O", 0.7476, 0.2455, 0.6492], ["Ti", 0.1582, 0.1714, 0.6143], ["O", 0.4189, 0.1685, 0.7373], ["O", 0.1612, 0.0985, 0.7693], ["O", 0.8364, 0.1974, 0.6021], ["Sr", 0.4291, 0.9144, 0.6942], ["Sr", 0.5124, 0.2847, 0.635], ["O", 0.3389, 0.6628, 0.9657], ["Sr", 0.2071, 0.9146, 0.751], ["Ti", 0.0017, 0.1486, 0.9492], ["Ti", 0.5074, 0.6439, 0.6134], ["O", 0.0123, 0.5055, 0.9639], ["O", 0.495, 0.7195, 0.7037], ["Sr", 0.2771, 0.4344, 0.8158], ["Sr", 0.1698, 0.866, 0.8258], ["O", 0.0367, 0.2532, 0.803], ["O", 0.2012, 0.8812, 0.7053], ["Sr", 0.2606, 0.5218, 0.7246], ["Ti", 0.6862, 0.2771, 0.8801], ["O", 0.8808, 0.0331, 0.7635], ["Sr", 0.6497, 0.0104, 0.6304], ["Ti", 0.5829, 0.7, 0.6759], ["O", 0.7702, 0.8575, 0.8882], ["Ti", 0.2924, 0.1532, 0.7962], ["Ti", 0.3123, 0.7349, 0.7838], ["Sr", 0.1982, 0.5255, 0.6413], ["O", 0.7919, 0.9861, 0.8253], ["O", 0.2607, 0.5547, 0.7756], ["Ti", 0.3042, 0.9066, 0.6302], ["O", 0.0834, 0.8073, 0.6437], ["O", 0.5103, 0.9332, 0.875], ["O", 0.4109, 0.3375, 0.786], ["O", 0.6596, 0.8155, 0.6028], ["Ti", 0.835, 0.3488, 0.6203], ["O", 0.4604, 0.5911, 0.6486], ["Sr", 0.6481, 0.9503, 0.9147], ["O", 0.4012, 0.8508, 0.7553], ["O", 0.8497, 0.2804, 0.87], ["Ti", 0.0556, 0.1683, 0.7448], ["O", 0.7143, 0.652, 0.6868], ["O", 0.6519, 0.8123, 0.9606], ["O", 0.8477, 0.1642, 0.9592], ["O", 0.1692, 0.3336, 0.6024], ["O", 0.3753, 0.0492, 0.6538], ["O", 0.3906, 0.7841, 0.8175], ["O", 0.0093, 0.5059, 0.5996], ["O", 0.1177, 0.5041, 0.6872], ["Ti", 0.4117, 0.3186, 0.7477], ["O", 0.2281, 0.1354, 0.83], ["Sr", 0.3624, 0.6781, 0.8672], ["Sr", 0.2478, 0.1181, 0.6906], ["O", 0.5183, 0.5009, 0.5995], ["O", 0.6415, 0.3087, 0.9597], ["O", 0.5222, 0.0254, 0.9641], ["O", 0.0547, 0.1406, 0.9161], ["O", 0.1285, 0.1387, 0.6488], ["Sr", 0.7541, 0.6811, 0.9167], ["Sr", 0.9825, 0.6455, 0.8729], ["Sr", 0.1379, 0.9554, 0.929], ["O", 0.6347, 0.1775, 0.912], ["O", 0.3512, 0.1594, 0.9602], ["O", 0.5642, 0.4739, 0.7349], ["O", 0.8017, 0.4579, 0.7074], ["O", 0.976, 0.7144, 0.9161], ["O", 0.1588, 0.3121, 0.8654], ["Sr", 0.8737, 0.2887, 0.6972], ["O", 0.6993, 0.8726, 0.6635], ["O", 0.9463, 0.7997, 0.8445], ["Ti", 0.0038, 0.6679, 0.6176], ["O", 0.6956, 0.3515, 0.6014], ["Ti", 0.4017, 0.0097, 0.8869], ["Ti", 0.0517, 0.3919, 0.8674], ["Ti", 0.4842, 0.6601, 0.9506], ["O", 0.3785, 0.9493, 0.9215], ["O", 0.0059, 0.0728, 0.7145], ["O", 0.7559, 0.1799, 0.7922], ["O", 0.5141, 0.3462, 0.6819]]}, "structure_after_r2scan": {"lattice_angstrom": [[9.567, 5.524, 0.0], [-9.567, 5.524, 0.0], [0.0, 0.0, 49.732]], "sites_fractional": [["Ga", 0.0037, 0.5019, 0.563], ["Ga", 0.1683, 0.8322, 0.5628], ["Ga", 0.9998, 0.0014, 0.5627], ["Ga", 0.1677, 0.3383, 0.5646], ["Ga", 0.3345, 0.6663, 0.5632], ["Ga", 0.3318, 0.1672, 0.5647], ["Ga", 0.5013, 0.4975, 0.5628], ["Ga", 0.6675, 0.8354, 0.5648], ["Ga", 0.4927, 0.0003, 0.5666], ["Ga", 0.6699, 0.3357, 0.564], ["Ga", 0.8347, 0.6696, 0.5647], ["Ga", 0.8345, 0.1715, 0.5656], ["N", 0.17, 0.6664, 0.5502], ["N", 0.3315, 0.002, 0.5512], ["N", 0.1673, 0.1705, 0.5511], ["N", 0.3351, 0.4995, 0.5506], ["N", 0.501, 0.8374, 0.5522], ["N", 0.501, 0.3312, 0.5515], ["N", 0.6687, 0.6692, 0.5515], ["N", 0.8316, 0.0026, 0.552], ["N", 0.6635, 0.1647, 0.5523], ["N", 0.8355, 0.5037, 0.5512], ["N", 0.0012, 0.8348, 0.551], ["N", 0.0005, 0.3339, 0.5511], ["Ga", 0.1672, 0.6664, 0.5115], ["Ga", 0.3337, 0.0007, 0.5122], ["Ga", 0.1673, 0.1678, 0.5121], ["Ga", 0.333, 0.4995, 0.5118], ["Ga", 0.5004, 0.8347, 0.5126], ["Ga", 0.5, 0.3326, 0.512], ["Ga", 0.6675, 0.6675, 0.5121], ["Ga", 0.8326, 0.0006, 0.5124], ["Ga", 0.6659, 0.1657, 0.5128], ["Ga", 0.8336, 0.5007, 0.512], ["Ga", 0.0001, 0.8333, 0.5119], ["Ga", 0.0001, 0.333, 0.5121], ["N", 0.0, 0.5, 0.4991], ["N", 0.1667, 0.8333, 0.4991], ["N", 0.0, 0.0, 0.4991], ["N", 0.1667, 0.3333, 0.4991], ["N", 0.3333, 0.6667, 0.4991], ["N", 0.3333, 0.1667, 0.4991], ["N", 0.5, 0.5, 0.4991], ["N", 0.6667, 0.8333, 0.4991], ["N", 0.5, 0.0, 0.4991], ["N", 0.6667, 0.3333, 0.4991], ["N", 0.8333, 0.6667, 0.4991], ["N", 0.8333, 0.1667, 0.4991], ["Ga", 0.0, 0.5, 0.4597], ["Ga", 0.1667, 0.8333, 0.4597], ["Ga", 0.0, 0.0, 0.4597], ["Ga", 0.1667, 0.3333, 0.4597], ["Ga", 0.3333, 0.6667, 0.4597], ["Ga", 0.3333, 0.1667, 0.4597], ["Ga", 0.5, 0.5, 0.4597], ["Ga", 0.6667, 0.8333, 0.4597], ["Ga", 0.5, 0.0, 0.4597], ["Ga", 0.6667, 0.3333, 0.4597], ["Ga", 0.8333, 0.6667, 0.4597], ["Ga", 0.8333, 0.1667, 0.4597], ["N", 0.1667, 0.6667, 0.4469], ["N", 0.3333, 1.0, 0.4469], ["N", 0.1667, 0.1667, 0.4469], ["N", 0.3333, 0.5, 0.4469], ["N", 0.5, 0.8333, 0.4469], ["N", 0.5, 0.3333, 0.4469], ["N", 0.6667, 0.6667, 0.4469], ["N", 0.8333, 1.0, 0.4469], ["N", 0.6667, 0.1667, 0.4469], ["N", 0.8333, 0.5, 0.4469], ["N", 0.0, 0.8333, 0.4469], ["N", 1.0, 0.3333, 0.4469], ["Ga", 0.1667, 0.6667, 0.4075], ["Ga", 0.3333, 1.0, 0.4075], ["Ga", 0.1667, 0.1667, 0.4075], ["Ga", 0.3333, 0.5, 0.4075], ["Ga", 0.5, 0.8333, 0.4075], ["Ga", 0.5, 0.3333, 0.4075], ["Ga", 0.6667, 0.6667, 0.4075], ["Ga", 0.8333, 1.0, 0.4075], ["Ga", 0.6667, 0.1667, 0.4075], ["Ga", 0.8333, 0.5, 0.4075], ["Ga", 0.0, 0.8333, 0.4075], ["Ga", 1.0, 0.3333, 0.4075], ["N", 0.0, 0.5, 0.3946], ["N", 0.1667, 0.8333, 0.3946], ["N", 0.0, 0.0, 0.3946], ["N", 0.1667, 0.3333, 0.3946], ["N", 0.3333, 0.6667, 0.3946], ["N", 0.3333, 0.1667, 0.3946], ["N", 0.5, 0.5, 0.3946], ["N", 0.6667, 0.8333, 0.3946], ["N", 0.5, 0.0, 0.3946], ["N", 0.6667, 0.3333, 0.3946], ["N", 0.8333, 0.6667, 0.3946], ["N", 0.8333, 0.1667, 0.3946], ["Ga", 0.0, 0.5, 0.3553], ["Ga", 0.1667, 0.8333, 0.3553], ["Ga", 0.0, 0.0, 0.3553], ["Ga", 0.1667, 0.3333, 0.3553], ["Ga", 0.3333, 0.6667, 0.3553], ["Ga", 0.3333, 0.1667, 0.3553], ["Ga", 0.5, 0.5, 0.3553], ["Ga", 0.6667, 0.8333, 0.3553], ["Ga", 0.5, 0.0, 0.3553], ["Ga", 0.6667, 0.3333, 0.3553], ["Ga", 0.8333, 0.6667, 0.3553], ["Ga", 0.8333, 0.1667, 0.3553], ["N", 0.1667, 0.6667, 0.3424], ["N", 0.3333, 1.0, 0.3424], ["N", 0.1667, 0.1667, 0.3424], ["N", 0.3333, 0.5, 0.3424], ["N", 0.5, 0.8333, 0.3424], ["N", 0.5, 0.3333, 0.3424], ["N", 0.6667, 0.6667, 0.3424], ["N", 0.8333, 1.0, 0.3424], ["N", 0.6667, 0.1667, 0.3424], ["N", 0.8333, 0.5, 0.3424], ["N", 0.0, 0.8333, 0.3424], ["N", 1.0, 0.3333, 0.3424], ["H", 0.3333, 1.0, 0.3219], ["H", 0.1667, 0.1667, 0.3219], ["H", 0.3333, 0.5, 0.3219], ["H", 0.5, 0.8333, 0.3219], ["H", 0.6667, 0.6667, 0.3219], ["H", 0.6667, 0.1667, 0.3219], ["H", 0.8333, 0.5, 0.3219], ["H", 0.0, 0.8333, 0.3219], ["H", 1.0, 0.3333, 0.3219], ["Ga", 0.0046, 0.5006, 0.9985], ["Ga", 0.1676, 0.8334, 0.9994], ["Ga", 0.9993, 0.9983, 0.0006], ["Ga", 0.1659, 0.3317, 0.0004], ["Ga", 0.33, 0.6668, 0.0027], ["Ga", 0.3325, 0.1621, 0.9981], ["Ga", 0.4972, 0.4962, 0.9991], ["Ga", 0.6688, 0.8366, 0.9989], ["Ga", 0.5016, 0.9995, 0.0011], ["Ga", 0.6613, 0.3283, 0.9983], ["Ga", 0.8347, 0.6657, 0.0064], ["Ga", 0.832, 0.1686, 0.9978], ["N", 0.1649, 0.667, 0.014], ["N", 0.3354, 0.0007, 0.0131], ["N", 0.1686, 0.1642, 0.0127], ["N", 0.3331, 0.4982, 0.013], ["N", 0.5026, 0.8334, 0.0133], ["N", 0.4973, 0.332, 0.012], ["N", 0.6653, 0.6658, 0.012], ["N", 0.832, 0.0012, 0.0123], ["N", 0.6694, 0.1684, 0.0128], ["N", 0.8309, 0.4958, 0.012], ["N", 0.999, 0.8335, 0.0138], ["N", 0.9991, 0.3313, 0.0127], ["Ga", 0.1658, 0.6667, 0.0524], ["Ga", 0.3337, 0.0006, 0.0519], ["Ga", 0.1679, 0.1667, 0.0518], ["Ga", 0.3329, 0.4991, 0.0522], ["Ga", 0.5007, 0.8341, 0.0523], ["Ga", 0.4993, 0.3326, 0.0514], ["Ga", 0.6647, 0.6667, 0.0524], ["Ga", 0.8329, 0.0009, 0.0516], ["Ga", 0.6679, 0.1671, 0.0518], ["Ga", 0.833, 0.4971, 0.0521], ["Ga", 0.0018, 0.8351, 0.053], ["Ga", 0.9995, 0.3327, 0.0516], ["N", 0.0, 0.5, 0.0651], ["N", 0.1667, 0.8333, 0.0651], ["N", 0.0, 0.0, 0.0651], ["N", 0.1667, 0.3333, 0.0651], ["N", 0.3333, 0.6667, 0.0651], ["N", 0.3333, 0.1667, 0.0651], ["N", 0.5, 0.5, 0.0651], ["N", 0.6667, 0.8333, 0.0651], ["N", 0.5, 0.0, 0.0651], ["N", 0.6667, 0.3333, 0.0651], ["N", 0.8333, 0.6667, 0.0651], ["N", 0.8333, 0.1667, 0.0651], ["Ga", 0.0, 0.5, 0.1044], ["Ga", 0.1667, 0.8333, 0.1044], ["Ga", 0.0, 0.0, 0.1044], ["Ga", 0.1667, 0.3333, 0.1044], ["Ga", 0.3333, 0.6667, 0.1044], ["Ga", 0.3333, 0.1667, 0.1044], ["Ga", 0.5, 0.5, 0.1044], ["Ga", 0.6667, 0.8333, 0.1044], ["Ga", 0.5, 0.0, 0.1044], ["Ga", 0.6667, 0.3333, 0.1044], ["Ga", 0.8333, 0.6667, 0.1044], ["Ga", 0.8333, 0.1667, 0.1044], ["N", 0.1667, 0.6667, 0.1173], ["N", 0.3333, 1.0, 0.1173], ["N", 0.1667, 0.1667, 0.1173], ["N", 0.3333, 0.5, 0.1173], ["N", 0.5, 0.8333, 0.1173], ["N", 0.5, 0.3333, 0.1173], ["N", 0.6667, 0.6667, 0.1173], ["N", 0.8333, 1.0, 0.1173], ["N", 0.6667, 0.1667, 0.1173], ["N", 0.8333, 0.5, 0.1173], ["N", 0.0, 0.8333, 0.1173], ["N", 1.0, 0.3333, 0.1173], ["Ga", 0.1667, 0.6667, 0.1567], ["Ga", 0.3333, 1.0, 0.1567], ["Ga", 0.1667, 0.1667, 0.1567], ["Ga", 0.3333, 0.5, 0.1567], ["Ga", 0.5, 0.8333, 0.1567], ["Ga", 0.5, 0.3333, 0.1567], ["Ga", 0.6667, 0.6667, 0.1567], ["Ga", 0.8333, 1.0, 0.1567], ["Ga", 0.6667, 0.1667, 0.1567], ["Ga", 0.8333, 0.5, 0.1567], ["Ga", 0.0, 0.8333, 0.1567], ["Ga", 1.0, 0.3333, 0.1567], ["N", 0.0, 0.5, 0.1695], ["N", 0.1667, 0.8333, 0.1695], ["N", 0.0, 0.0, 0.1695], ["N", 0.1667, 0.3333, 0.1695], ["N", 0.3333, 0.6667, 0.1695], ["N", 0.3333, 0.1667, 0.1695], ["N", 0.5, 0.5, 0.1695], ["N", 0.6667, 0.8333, 0.1695], ["N", 0.5, 0.0, 0.1695], ["N", 0.6667, 0.3333, 0.1695], ["N", 0.8333, 0.6667, 0.1695], ["N", 0.8333, 0.1667, 0.1695], ["Ga", 0.0, 0.5, 0.2089], ["Ga", 0.1667, 0.8333, 0.2089], ["Ga", 0.0, 0.0, 0.2089], ["Ga", 0.1667, 0.3333, 0.2089], ["Ga", 0.3333, 0.6667, 0.2089], ["Ga", 0.3333, 0.1667, 0.2089], ["Ga", 0.5, 0.5, 0.2089], ["Ga", 0.6667, 0.8333, 0.2089], ["Ga", 0.5, 0.0, 0.2089], ["Ga", 0.6667, 0.3333, 0.2089], ["Ga", 0.8333, 0.6667, 0.2089], ["Ga", 0.8333, 0.1667, 0.2089], ["N", 0.1667, 0.6667, 0.2218], ["N", 0.3333, 1.0, 0.2218], ["N", 0.1667, 0.1667, 0.2218], ["N", 0.3333, 0.5, 0.2218], ["N", 0.5, 0.8333, 0.2218], ["N", 0.5, 0.3333, 0.2218], ["N", 0.6667, 0.6667, 0.2218], ["N", 0.8333, 1.0, 0.2218], ["N", 0.6667, 0.1667, 0.2218], ["N", 0.8333, 0.5, 0.2218], ["N", 0.0, 0.8333, 0.2218], ["N", 1.0, 0.3333, 0.2218], ["H", 0.3333, 1.0, 0.2423], ["H", 0.1667, 0.1667, 0.2423], ["H", 0.3333, 0.5, 0.2423], ["H", 0.5, 0.8333, 0.2423], ["H", 0.6667, 0.6667, 0.2423], ["H", 0.6667, 0.1667, 0.2423], ["H", 0.8333, 0.5, 0.2423], ["H", 0.0, 0.8333, 0.2423], ["H", 1.0, 0.3333, 0.2423], ["Ti", 0.8498, 0.1232, 0.7958], ["O", 0.4584, 0.9955, 0.6034], ["O", 0.3341, 0.165, 0.8975], ["Sr", 0.6933, 0.7659, 0.8426], ["O", 0.2178, 0.8782, 0.8735], ["Sr", 0.3193, 0.3236, 0.9292], ["Ti", 0.6325, 0.4723, 0.7038], ["O", 0.4731, 0.679, 0.9157], ["Sr", 0.1797, 0.6902, 0.9349], ["O", 0.647, 0.075, 0.7128], ["O", 0.157, 0.306, 0.9635], ["O", 0.5201, 0.2001, 0.8573], ["Sr", 0.5565, 0.0429, 0.827], ["O", 0.665, 0.4637, 0.8874], ["Sr", 0.8973, 0.8849, 0.6384], ["O", 0.09, 0.5345, 0.838], ["Sr", 0.0027, 0.6614, 0.6863], ["O", 0.3386, 0.0491, 0.794], ["Sr", 0.8395, 0.4198, 0.9324], ["O", 0.0044, 0.0198, 0.5995], ["Sr", 0.7342, 0.9276, 0.7215], ["O", 0.1177, 0.73, 0.7828], ["O", 0.1202, 0.5443, 0.8929], ["O", 0.8617, 0.6917, 0.6021], ["O", 0.1701, 0.8013, 0.599], ["O", 0.155, 0.8411, 0.9645], ["O", 0.0016, 0.3273, 0.7408], ["Sr", 0.9824, 0.4538, 0.7819], ["O", 0.3559, 0.6472, 0.5997], ["O", 0.4911, 0.5109, 0.9613], ["O", 0.449, 0.5685, 0.847], ["O", 0.9161, 0.5232, 0.6428], ["O", 0.3447, 0.8022, 0.6472], ["Ti", 0.4907, 0.1334, 0.9448], ["Sr", 0.5655, 0.1155, 0.7539], ["Sr", 0.9811, 0.052, 0.8621], ["O", 0.2403, 0.313, 0.7309], ["O", 0.3137, 0.1703, 0.602], ["O", 0.9906, 0.0032, 0.9638], ["Sr", 0.3824, 0.3272, 0.8592], ["O", 0.7378, 0.2477, 0.6488], ["Ti", 0.1556, 0.1731, 0.6142], ["O", 0.3925, 0.173, 0.7371], ["O", 0.1316, 0.1031, 0.7689], ["O", 0.8316, 0.1977, 0.6023], ["Sr", 0.4055, 0.9128, 0.6946], ["Sr", 0.5117, 0.2879, 0.636], ["O", 0.3385, 0.6717, 0.9659], ["Sr", 0.182, 0.9249, 0.7502], ["Ti", 0.9983, 0.1585, 0.949], ["Ti", 0.5047, 0.6477, 0.6137], ["O", 0.0122, 0.5053, 0.963], ["O", 0.4846, 0.7253, 0.7036], ["Sr", 0.2572, 0.4529, 0.8144], ["Sr", 0.1502, 0.8674, 0.8256], ["O", 0.02, 0.2713, 0.7997], ["O", 0.178, 0.887, 0.7045], ["Sr", 0.2461, 0.5327, 0.7241], ["Ti", 0.6584, 0.3017, 0.8809], ["O", 0.8552, 0.0479, 0.7626], ["Sr", 0.6426, 0.0115, 0.6315], ["Ti", 0.5752, 0.7035, 0.6765], ["O", 0.763, 0.88, 0.8873], ["Ti", 0.2605, 0.1565, 0.7962], ["Ti", 0.2931, 0.7509, 0.782], ["Sr", 0.1935, 0.5342, 0.6412], ["O", 0.7772, 0.0077, 0.825], ["O", 0.2447, 0.5714, 0.7742], ["Ti", 0.3016, 0.9127, 0.6294], ["O", 0.0733, 0.8061, 0.6438], ["O", 0.499, 0.9563, 0.8742], ["O", 0.3826, 0.3411, 0.7863], ["O", 0.6574, 0.8193, 0.603], ["Ti", 0.8289, 0.35, 0.6201], ["O", 0.4549, 0.5961, 0.6488], ["Sr", 0.6377, 0.9646, 0.9131], ["O", 0.3796, 0.865, 0.7531], ["O", 0.8417, 0.3477, 0.8738], ["Ti", 0.0346, 0.1817, 0.7448], ["O", 0.7028, 0.652, 0.6881], ["O", 0.6527, 0.8165, 0.9612], ["O", 0.8431, 0.1681, 0.9599], ["O", 0.1671, 0.3351, 0.6022], ["O", 0.3638, 0.0522, 0.6536], ["O", 0.3689, 0.8042, 0.8158], ["O", 0.0067, 0.5075, 0.6001], ["O", 0.1074, 0.5156, 0.6863], ["Ti", 0.3897, 0.3247, 0.7481], ["O", 0.1998, 0.1351, 0.8302], ["Sr", 0.3461, 0.7024, 0.8651], ["Sr", 0.2352, 0.1258, 0.6907], ["O", 0.5152, 0.5041, 0.6], ["O", 0.6375, 0.3081, 0.9617], ["O", 0.5225, 0.0189, 0.9643], ["O", 0.0482, 0.1489, 0.9158], ["O", 0.1194, 0.1393, 0.6486], ["Sr", 0.7274, 0.6885, 0.9131], ["Sr", 0.9621, 0.648, 0.8726], ["Sr", 0.1164, 0.9479, 0.9284], ["O", 0.6158, 0.1986, 0.9126], ["O", 0.3491, 0.1608, 0.9602], ["O", 0.5487, 0.4767, 0.7361], ["O", 0.7842, 0.457, 0.7088], ["O", 0.942, 0.6884, 0.918], ["O", 0.1302, 0.3213, 0.8618], ["Sr", 0.8609, 0.2932, 0.6967], ["O", 0.6949, 0.8742, 0.6639], ["O", 0.9276, 0.8033, 0.8452], ["Ti", 0.9969, 0.6692, 0.6179], ["O", 0.6899, 0.3525, 0.601], ["Ti", 0.3783, 0.0215, 0.8863], ["Ti", 0.0412, 0.4175, 0.8663], ["Ti", 0.4843, 0.6691, 0.9507], ["O", 0.3691, 0.9672, 0.9217], ["O", 0.9862, 0.0876, 0.7142], ["O", 0.7358, 0.1975, 0.7914], ["O", 0.4988, 0.3502, 0.6824]]}, "definitions": "The barrier for holes is the channel's valence edge less the insulator's, and that for electrons is the insulator's conduction edge less the channel's. By our own rule, the glass's valence edge passes over one filled level for every 20 anions, which in oxides usually puts it 0.2 to 0.7 eV under the highest, and with nitrogen can put it further. Its conduction edge passes over up to as many empty levels that are spread over fewer than ten atoms.", "run_times": ["r²SCAN and HSE06 on the channel's crystal (4 atoms): 11 s on 16 vCPUs (Intel Xeon).", "melt, quench and vibrations of the glass with PET-MAD, 6 runs (103 atoms): 1,849 to 2,406 s each on 4 vCPUs (AMD EPYC).", "r²SCAN relaxation of the glass in the DFT code, 6 runs (103 atoms): 170 to 1,278 s each on 16 vCPUs (AMD EPYC, Intel Xeon).", "levels of the glass in the DFT code, once with HSE06 and twice with dielectric-dependent PBE0, 6 runs (103 atoms): 339 to 687 s each on 16 vCPUs (AMD EPYC, Intel Xeon).", "melt and quench of the insulator on the channel with PET-MAD, 10 runs (285 atoms): 785 to 4,150 s each on 16 vCPUs (AMD EPYC, Intel Xeon).", "r²SCAN relaxation of the stack in the DFT code, 10 runs (375 atoms): 524 to 1,068 s each on 16 vCPUs (AMD EPYC, Intel Xeon)."]}